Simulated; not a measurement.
{"formula": "BaSrAuN", "space_group": "Cmcm", "property": "Mössbauer parameters", "of": {"nucleus": "197Au"}, "method": {"name": "r²SCAN+rVV10", "program": "dft", "known_error": "Those of linear gold(I) were 11 to 38% too small, and those of square-planar gold(III) up to 1.9 mm/s off, most of all where the measured one is near zero."}, "notes": ["Spin–orbit coupling is left out, which can move the gradients at and beside Au. In our tests it moved some heavy elements' by next to nothing, and Bi's in Bi₂Se₃ by over half.", "The line was fitted to shifts from −1.47 to +2.45 mm/s, so one outside that range may be further off.", "The remaining notes are on the crystal's structure and ground state.", "The ground state's two gaps alone don't show whether spin–orbit coupling has inverted the bands."], "caution": "The crystal's structure or ground state is in some doubt; see the notes after the results.", "values": {"sites": {"Au": {"isomer_shift_mm_per_s": null, "quadrupole_splitting_mm_per_s": -0.86, "Vzz_1e21_V_per_m2": -7.61, "asymmetry": 0.64, "Vzz_axis": "along c"}}}, "structure": {"cell": {"a": 3.85, "b": 19.541, "c": 5.303}, "sites": [["Ba", "4c", 0, 0.1005, 0.25], ["Sr", "4c", 0, 0.2846, 0.25], ["Au", "4c", 0, 0.457, 0.25], ["N", "4c", 0, 0.6966, 0.25]], "relaxed_in": "r²SCAN+rVV10", "starting_structure": "a calculated one, made by putting other elements into a structure from the Materials Project or the Crystallography Open Database and relaxing it with the learned potential PET-OMat"}, "ground_state": {"method": "r²SCAN+rVV10", "program": "dft", "energy_above_hull_meV_per_atom": 0, "magnetic_order": "none"}, "notes_on_the_results": {"notes": ["The parameters are for atoms at rest. Velocities are for the γ ray of 77.3 keV. The splitting has the sign of eQVzz, for the ground level's tabulated quadrupole moment Q of +547 mb (Stone, IAEA, INDC(NDS)-0833, 2021).", "At Au the isomer shift comes out as +7.63 mm/s.", "By Löwdin's projections in the DFT code, Au's d orbitals hold 9.77 electrons, and dxy + dx²−y² − (dxz + dyz)/2 − dz² is 0.00, with z along the axis of Vzz. These counts move charge from anions to cations, so they compare only between sites with like neighbours, and to about 0.03 electron. A positive imbalance makes Vzz more positive, but uneven p orbitals, which aren't counted, often outweigh it.", "The isomer shift is against a source in Pt, from the density at the nucleus by a straight line that is fitted to the measured shifts of 12 sites. It misses those by nearly a fifth of their range, so the shift isn't given as a value.", "The remaining notes are on the crystal's structure and ground state.", "In r²SCAN+rVV10, a gap as narrow as this crystal's is often half the real one, or less."]}, "run_times": {"this_property": ["r²SCAN+rVV10 single point with electric field gradients (8 atoms, 200 k-points): 21 s on 4 vCPUs (Intel Xeon).", "r²SCAN+rVV10 single point (8 atoms, 200 k-points): 21 s on 4 vCPUs (AMD EPYC).", "Together these used 2.8 vCPU-minutes."]}}